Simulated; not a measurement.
{"formula": "Ba3GeO5", "space_group": "I4/mcm", "property": "refractive index and optical absorption", "method": {"name": "r²SCAN by independent particles, moved to HSE06's gap, without excitons, local fields, phonons or spin–orbit coupling", "program": "dft", "known_error": "In our tests on 54 crystals with direct gaps over 1.2 eV, it missed the refractive index measured below the gap by 3% on average, while Abbe numbers were about a quarter too high, and absorption near the edge was often only half the measured."}, "notes": ["The remaining notes are on the crystal's structure and ground state.", "The gap in r²SCAN is typically 20 to 30% too narrow, by our tests."], "values": {"refractive_index_at_long_wavelengths": 1.88, "electronic_permittivity": 3.54, "refractive_index_at_589_nm": 1.91, "birefringence_at_long_wavelengths": 0.003, "birefringence_at_589_nm": 0.004, "abbe_number": 42, "onset_of_direct_absorption_at_1_per_μm_eV": 5.26, "onset_above_band_gap_eV": 0.7, "onset_of_direct_absorption_at_10_per_μm_eV": 6.27, "direct_absorption_at_589_nm_per_μm": 0, "efficiency_of_an_ideal_solar_cell_0.5_μm_thick_by_direct_absorption_percent": 0.0}, "measured": ["Measured on Ba3GeO5 (tetragonal): refractive index 1.91 (at 589 nm, greatest principal value)."], "structure": {"cell": {"a": 7.316, "c": 11.639}, "sites": [["Ba", "4a", 0, 0, 0.25], ["Ba", "8h", 0.1819, 0.6819, 0], ["Ge", "4b", 0, 0.5, 0.25], ["O", "4c", 0, 0, 0], ["O", "16l", 0.1348, 0.6348, 0.3424]], "relaxed_in": "r²SCAN", "starting_structure": "a calculated one from the Materials Project"}, "ground_state": {"method": "r²SCAN", "program": "dft", "energy_above_hull_meV_per_atom": 0, "magnetic_order": "none"}, "notes_on_the_results": {"notes": ["Every transition is moved up by 0.91 eV, which makes the least direct gap 4.55 eV, as in HSE06. That is also its band gap.", "The transition across r²SCAN's least direct gap, at Γ, is weak: its Kane energy 2|p|²/m is 0.19 eV, as a mean over polarisations (0.29 across c and 0.00 along c). That is summed over the 2 transitions within about 0.03 eV of the lowest. The first transition at that point whose mean Kane energy is 1 eV or more lies 1.16 eV higher.", "Direct absorption that is under 1 per μm, but can still matter in a thick piece, begins at the least direct gap of 4.55 eV.", "Some polarisation reaches 1 per μm at 5.22 eV, and at 5.41 eV all of them do, a spread of 0.19 eV. By axis, it is first reached at 5.41 eV across c and 5.22 eV along c.", "Up to 12 eV, the mean ε₂, smoothed, has peaks of 6.9 at 8.1 eV and 3.6 at 10.4 eV.", "The onsets share the error of HSE06's gap. In our tests on crystals other than halides to which it gave 4 to 6 eV, HSE06 missed 14 measured band gaps by 0.4 eV on average, nearly always too narrow, and 28 edges of absorption by as much, either way."]}, "run_times": {"this_property": ["HSE06 single point with band energies (18 atoms, 16 k-points, bands at 1 k-point): 27 s on 16 vCPUs (AMD EPYC).", "r²SCAN single point with independent-particle optics, 2 runs (18 atoms, 75 k-points): 15 s (1 k-point for the optics, 65 empty bands) and 10 min (93 empty bands) on 4 vCPUs (AMD EPYC).", "Together these used 49 vCPU-minutes."]}}